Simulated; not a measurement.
{"formula": "Rb2Sn3Br8", "space_group": "C2/m", "property": "spin–orbit splittings at the band edges", "method": {"name": "r²SCAN with spin–orbit coupling", "program": "dft", "known_error": "In our tests on 11 semiconductors with no atom heavier than tellurium, r²SCAN's split-off energies were typically 5% under the measured ones (in Carrier and Wei, arXiv:cond-mat/0403409), while its gaps are usually too narrow, and its spin splittings have had only one test against measurement (Sakano et al., arXiv:1205.3005)."}, "notes": ["The bands, and so the gap, were made self-consistent with spin–orbit coupling, with no atom moved.", "The crystal has an inversion, which with time reversal keeps every level twofold, so no band's spins are split.", "Coordinates of k are in the reciprocal axes of the conventional cell.", "The remaining notes are on the crystal's structure and ground state.", "The gap of a halide in r²SCAN+rVV10 is typically 25 to 35% too narrow, by our tests."], "values": {"r²SCAN_gap_without_the_coupling_eV": 2.84, "r²SCAN_gap_with_the_coupling_eV": 2.78, "valence_top_at": "near k = (0.01, 0.57, 0)", "conduction_bottom_at": "zone-boundary point k = (1, 0, 0)", "valence_spin_splitting_meV": 0, "valence_spin_splitting_coefficient_α_eV_Å": 0, "conduction_spin_splitting_meV": 0, "conduction_spin_splitting_coefficient_α_eV_Å": 0}, "structure": {"cell": {"a": 16.364, "b": 8.265, "c": 7.73, "beta": 107.7}, "sites": [["Rb", "4i", 0.2613, 0, 0.8147], ["Sn", "2a", 0, 0, 0], ["Sn", "4h", 0, 0.2465, 0.5], ["Br", "4i", 0.1239, 0, 0.3768], ["Br", "4i", 0.393, 0, 0.5527], ["Br", "8j", 0.1056, 0.2471, 0.8858]], "relaxed_in": "r²SCAN+rVV10", "starting_structure": "a calculated one from the Alexandria database"}, "ground_state": {"method": "r²SCAN+rVV10", "program": "dft", "energy_above_hull_meV_per_atom": 69, "magnetic_order": "none"}, "notes_on_the_results": {"notes": ["Without the coupling, neither edge is a threefold level that lies clear of the other bands, so no split-off energy is given."]}, "run_times": {"this_property": ["r²SCAN single point, 2 runs (13 atoms): 6 s (24 k-points) and 13 s (84 k-points) on 4 vCPUs.", "r²SCAN single point with band energies, 2 runs (13 atoms, 24 k-points): 11 s (bands at 15 k-points) and 29 s (bands at 66 k-points) on 4 vCPUs (Intel Xeon).", "r²SCAN single point with band energies (13 atoms, 24 k-points, bands at 35 k-points): 5 s on 16 vCPUs (AMD EPYC 9R45).", "r²SCAN+SOC single point with band energies (13 atoms, 24 k-points, with a search for the band edges over many further k-points): 29 s on 16 vCPUs (Intel Xeon).", "Together these used 13 vCPU-minutes."]}}